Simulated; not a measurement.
{"formula": "Ba3Zn5In2O11", "space_group": "F-43m", "property": "Bader charges", "method": {"name": "r²SCAN, with Bader's analysis of the density", "program": "our DFT code", "known_error": "In our tests on over 100 crystals, our DFT code's and VASP's mean charges of an element differed by 0.01 e in the median, and by about 0.3 e at most, in perchlorates, where our DFT code's match a calculation with all the electrons."}, "notes": ["Sites are numbered by element in the order of the structure's list, and are given only where an element's atoms differ by 0.05 e or more.", "A Bader charge is not an oxidation state: in a salt it's usually smaller, and in an alloy it also counts how the atoms share the space.", "Our own script averages the atoms' charges, and gives any maximum of the density on a bond between two like atoms of a non-metal or metalloid to those atoms.", "The remaining notes are on the crystal's structure and ground state.", "The gap of an oxide of Zn, Cd, In or tetravalent Sn in r²SCAN is often half the real one."], "structure": {"cell": {"a": 13.357}, "sites": [["Ba", "24f", 0.2061, 0, 0], ["Zn", "16e", 0.4169, 0.4169, 0.4169], ["Zn", "24g", 0.0818, 0.25, 0.25], ["In", "16e", 0.6651, 0.6651, 0.6651], ["O", "4a", 0, 0, 0], ["O", "4b", 0.5, 0.5, 0.5], ["O", "16e", 0.1584, 0.1584, 0.1584], ["O", "16e", 0.8315, 0.8315, 0.8315], ["O", "48h", 0.1656, 0.1656, 0.5024]], "relaxed_in": "r²SCAN", "starting_structure": "a measured one from the Crystallography Open Database"}, "values": {"mean_charges_e": {"Ba": 1.56, "Zn": 1.24, "In": 1.92, "O": -1.34}, "charges_of_unlike_sites_e": {"O1": -1.49, "O2": -1.29, "O3": -1.33, "O4": -1.34, "O5": -1.33}, "mean_basin_volumes_Å3": {"Ba": 23.8, "Zn": 10.3, "In": 11.6, "O": 13.8}}, "ground_state": {"method": "r²SCAN", "program": "our DFT code", "energy_above_hull_meV_per_atom": 0, "magnetic_order": "none"}, "run_times": {"this_property": ["Our DFT code, r²SCAN single point with Bader charges (42 atoms, 4×4×4 k-mesh): 62 s on 4 vCPUs (AMD EPYC)."]}}